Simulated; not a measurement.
{"formula": "EuGdMg2", "space_group": "P4/mmm", "property": "Mössbauer parameters", "of": {"nucleus": "155Gd"}, "method": {"name": "r²SCAN", "program": "dft", "known_error": "In our tests its isomer shifts missed 17 measured ones by 0.02 mm/s on average, of a range of 0.7."}, "notes": ["The parameters are for atoms at rest. Velocities are for the γ ray of 86.5 keV. The coupling is eQVzz, for the ground level's tabulated quadrupole moment Q of +1270 mb (Stone, IAEA, INDC(NDS)-0833, 2021).", "The isomer shift is against a source in SmPd₃, from the density at the nucleus by a straight line that is fitted to the measured shifts of 17 sites. Thirteen of those sites are in closely related silicides, and none is in an oxide. In our tests on three metals, Vzz was 0.4 to 1.6 times the measured one.", "Spin–orbit coupling is left out, which can move the gradients at and beside Eu and Gd. In our tests it moved some heavy elements' by next to nothing, and Bi's in Bi₂Se₃ by over half.", "The gradients are those of the magnetic state, whose order, uneven filling of the orbitals or slight distortion can give a site a gradient or an asymmetry that the structure's symmetry forbids.", "The remaining notes are on the crystal's structure and ground state.", "r²SCAN puts Eu's filled 4f levels too high, which narrows the gap of a compound of divalent Eu or closes it, and its volume can be 5% too small.", "r²SCAN can choose the wrong magnetic order in a metal."], "caution": "The crystal's structure or ground state is in some doubt; see the notes after the results.", "structure": {"cell": {"a": 3.897, "c": 7.972}, "sites": [["Eu", "1a", 0, 0, 0], ["Gd", "1b", 0, 0, 0.5], ["Mg", "2h", 0.5, 0.5, 0.2666]], "relaxed_in": "r²SCAN", "starting_structure": "a calculated one from the Alexandria database"}, "values": {"sites": {"Gd": {"isomer_shift_mm_per_s": 0.26, "quadrupole_coupling_mm_per_s": 2.52, "Vzz_1e21_V_per_m2": 5.73, "asymmetry": 0.15, "Vzz_axis": "along c"}}}, "ground_state": {"method": "r²SCAN", "program": "dft", "energy_above_hull_meV_per_atom": 8, "magnetic_order": "antiferromagnetic"}, "notes_on_the_results": {"notes": ["No hyperfine field is given, since in our tests at Eu and Gd its contact part was 3 to 8 times the whole measured field.", "The remaining notes are on the crystal's structure and ground state.", "Learned potentials relaxed some other structures of this formula and put them higher, and DFT didn't calculate them, so one may still be lower.", "In its magnetic order, a distortion strains the crystal by up to 2.2%, which is averaged out in the structure that is given."]}, "run_times": {"this_property": ["r²SCAN single point with electric field gradients, 2 runs (8 atoms, spin-polarised): 43 s (780 k-points) and 81 s (1,664 k-points) on 16 vCPUs (Intel Xeon)."]}}